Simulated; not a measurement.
{"formula": "Pd5As", "space_group": "C2/m", "property": "relaxed structure and formation energy", "method": {"name": "r²SCAN", "program": "dft", "known_error": "On alloys and other crystals with few anions or none in our tests, it missed measured formation enthalpies by 0.05 eV per atom and volumes by 1.5% on average."}, "notes": ["The hull is built from a list of measured and predicted phases of these elements, in the same method. Most of those were relaxed by a learned potential and then loosely by DFT, which in a few left the potential's cell as it was.", "In our tests the cohesive energies of 22 transition metals missed by 0.4 eV per atom on average, and a compound carries its elements' errors in proportion.", "The states at the Fermi level are averaged over about 0.1 eV.", "A label such as Pd1 counts that element's sites, in the structure's order.", "Our list of phases has no other structure of this formula, so none was compared."], "values": {"formation_energy_eV_per_atom": -0.273, "energy_above_hull_meV_per_atom": 0, "cohesive_energy_eV_per_atom": 4.17, "band_gap_eV": 0.0, "states_at_fermi_level_per_eV_per_atom": 0.49, "unenhanced_sommerfeld_coefficient_mJ_per_K2_per_mol_of_atoms": 1.16, "density_g_per_cm3": 11.12, "volume_Å3_per_atom": 15.11, "magnetic_order": "none", "dimensions_of_bonding": 3, "is_polar": false, "nearest_neighbours_Å": {"Pd–As": 2.46}, "neighbours": {"Pd1": "2 As at 2.49 Å (111° apart) and 9 Pd at 2.82 to 2.97 Å", "Pd2": "1 As at 2.47 Å and 11 Pd at 2.72 to 2.91 Å", "Pd3": "1 As at 2.46 Å and 10 Pd at 2.76 to 2.91 Å [2 more As at 3.21 to 3.27 Å]", "Pd4": "2 As at 2.52 and 2.63 Å and 10 Pd at 2.74 to 2.93 Å", "As": "8 Pd at 2.46 to 2.63 Å"}, "lowest_mixture_of_other_formulas": [{"formula": "Pd6As", "space_group": "P4/mmm", "share_of_atoms": 0.778, "formation_energy_eV_per_atom": -0.225, "structure_is_from": "Alexandria"}, {"formula": "Pd3As", "space_group": "I-4", "share_of_atoms": 0.222, "formation_energy_eV_per_atom": -0.368, "structure_is_from": "the Materials Project"}], "energy_above_that_mixture_meV_per_atom": -17}, "measured": ["Measured at an unlisted temperature, in space group C2: a = 5.520 Å, b = 7.739 Å, c = 8.426 Å and β = 98.99° (Matkovic and Schubert, Journal of the Less-Common Metals 58, P1, 1978; COD 1541209). The relaxed volume is 2.0% larger. The relaxed crystal is more symmetric than the measured one: its cell's shape differs by strains of up to 0.5%, and its atoms are displaced by up to 0.21 Å.", "Measured on AsPd5 (complex): band gap 0 eV (a metal, no gap).", "Measured on Pd5As (monoclinic): density 11.37 g/cm³ (single crystal, calculated from X-ray cell, X-ray diffraction).", "Measured on AsPd5 (C2): volume 14.81 Å³/atom (diffraction)."], "structure": {"cell": {"a": 5.557, "b": 7.755, "c": 8.516, "beta": 98.83}, "sites": [["Pd", "4g", 0, 0.1832, 0], ["Pd", "4i", 0.2567, 0, 0.5065], ["Pd", "4i", 0.3572, 0, 0.8522], ["Pd", "8j", 0.0372, 0.239, 0.6742], ["As", "4i", 0.2274, 0, 0.2137]], "relaxed_in": "r²SCAN", "before_relaxation": {"source": "a measured one from the Crystallography Open Database", "space_group": "C2", "cell": {"a": 5.52, "b": 7.739, "c": 8.426, "beta": 98.99}, "sites": [["Pd", "2a", 0, 0, 0], ["Pd", "2a", 0, 0.364, 0], ["Pd", "4c", 0.034, 0.981, 0.676], ["Pd", "4c", 0.04, 0.462, 0.674], ["Pd", "4c", 0.144, 0.69, 0.147], ["Pd", "4c", 0.242, 0.724, 0.493], ["As", "4c", 0.228, 0.21, 0.215]]}}, "notes_on_the_results": {"notes": ["DFT reaches this structure both by itself and after a learned potential has taken the relaxation's first steps. No distortion of lower symmetry was looked for, except any that an order of spins or orbitals brings, so the crystal may be unstable against one.", "The crystal's relaxation began in space group C2 with 12 atoms in the primitive cell, and ended within 0.03 Å of the higher symmetry of space group C2/m.", "The formation energy is relative to fcc Pd (ferromagnetic in r²SCAN, unlike the real metal; the moments lower it by about 10 meV per atom) and black As (not its usual form).", "The relaxed crystal is itself among the listed phases, one from the Materials Project, and the Materials Project or the COD lists a sample in its space group.", "No lower state came from starting with parallel spins."]}, "run_times": {"relaxation_and_ground_state": ["r²SCAN single point, 5 runs (12 atoms): from 16 s (180 k-points, light settings) to 97 s (180 k-points, spin-polarised, light settings) on 4 vCPUs, summing to 5.6 min.", "r²SCAN single point (12 atoms, 180 k-points, spin-polarised, light settings): 9 s on 16 vCPUs (AMD EPYC).", "r²SCAN relaxation (12 atoms, 240 k-points, 9 steps): 96 s on 16 vCPUs (AMD EPYC).", "r²SCAN relaxation (12 atoms, 96 k-points, 5 steps): 65 s on 4 vCPUs (AMD EPYC 9R45).", "r²SCAN single point with band energies (12 atoms, 252 k-points, bands at 324 k-points): 18 s on 16 vCPUs (AMD EPYC).", "Together these used 59 vCPU-minutes."]}}